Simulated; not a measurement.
{"series": "Ions by the loss of Br from CrBrₙ, in the gas", "what_changes": "the number of Br ligands, n", "about": "These values are gathered from the members' own records, and the series may have further members that aren't given here. A pair of members is compared in the methods that have both. The methods disagree on it if two put it in opposite orders, each by more than any stated margin, and it's otherwise too close to tell if one is within that margin. Signs are counted likewise. A percentage is null where the mean size is within the margin. Agreement between methods doesn't show that they're right.", "quantities": [{"quantity": "the threshold at 0 K of dissociative attachment, with the electron on what is lost, in eV", "methods_and_checks": ["A threshold is the least energy that an electron has to bring for the parts at rest, with no barrier or resonance calculated, and a negative one means that the step gives out energy. Single points in PySCF, in a triple-zeta basis with diffuse functions (quadruple zeta for CCSD(T)), on ωB97X-D3(BJ) structures, with a shared spin–orbit shift and, unless the value is vertical, zero-point energy. A member may never have been made. Each ion has the lowest form that any start reached. Other isomers weren't searched for, and may lie lower. Thresholds of attachment aren't checked against measurements."], "members": [{"member": "e⁻ + CrBr → Cr + Br⁻", "ωB97M-V": 0.04, "PBE0-D3(BJ)": -0.05, "r²SCAN-D4": -0.05, "B2GP-PLYP-D3(BJ)": 0.09, "CCSD(T)": 0.05}, {"member": "e⁻ + CrBr2 → CrBr + Br⁻", "ωB97M-V": -0.14, "PBE0-D3(BJ)": -0.12, "r²SCAN-D4": -0.08, "B2GP-PLYP-D3(BJ)": -0.13, "CCSD(T)": 0.02}, {"member": "e⁻ + CrBr3 → CrBr2 + Br⁻", "ωB97M-V": -1.17, "PBE0-D3(BJ)": -0.95, "r²SCAN-D4": -0.65, "B2GP-PLYP-D3(BJ)": -0.92, "CCSD(T)": -0.99}, {"member": "e⁻ + CrBr4 → CrBr3 + Br⁻", "note": "ωB97M-V is 0.41 eV from CCSD(T) for this value, so the main value is unsure. CCSD(T) is unsure, since its triples move it by 0.79 eV for this value. Its own record has more doubts.", "ωB97M-V": -1.63, "PBE0-D3(BJ)": -1.39, "r²SCAN-D4": -0.91, "B2GP-PLYP-D3(BJ)": -0.89, "CCSD(T)": -1.22}], "agreement": {"margin": 0.05, "all methods": {"on_each_member's_sign": {"agree": 2, "disagree": 0, "too_close_to_tell": 2}, "on_each_pair's_order": {"agree": 4, "disagree": 0, "too_close_to_tell": 2}}, "PBE0-D3(BJ) against ωB97M-V": {"on_each_member's_sign": {"agree": 3, "disagree": 0, "too_close_to_tell": 1}, "on_each_pair's_order": {"agree": 6, "disagree": 0}, "mean_difference": 0.0975, "mean_absolute_difference_as_percent_of_the_mean_size": 19.1, "mean_absolute_difference_in_changes_between_members_as_percent_of_their_mean_size": 19.7}, "r²SCAN-D4 against ωB97M-V": {"on_each_member's_sign": {"agree": 3, "disagree": 0, "too_close_to_tell": 1}, "on_each_pair's_order": {"agree": 5, "disagree": 0, "too_close_to_tell": 1}, "mean_difference": 0.302, "mean_absolute_difference_as_percent_of_the_mean_size": 46.6, "mean_absolute_difference_in_changes_between_members_as_percent_of_their_mean_size": 47.8}, "B2GP-PLYP-D3(BJ) against ωB97M-V": {"on_each_member's_sign": {"agree": 3, "disagree": 0, "too_close_to_tell": 1}, "on_each_pair's_order": {"agree": 5, "disagree": 0, "too_close_to_tell": 1}, "mean_difference": 0.262, "mean_absolute_difference_as_percent_of_the_mean_size": 35.2, "mean_absolute_difference_in_changes_between_members_as_percent_of_their_mean_size": 39.6}, "CCSD(T) against ωB97M-V": {"on_each_member's_sign": {"agree": 2, "disagree": 0, "too_close_to_tell": 2}, "on_each_pair's_order": {"agree": 5, "disagree": 0, "too_close_to_tell": 1}, "mean_difference": 0.19, "mean_absolute_difference_as_percent_of_the_mean_size": 25.5, "mean_absolute_difference_in_changes_between_members_as_percent_of_their_mean_size": 20.2}}}, {"quantity": "the threshold at 0 K of dissociative ionisation, in eV", "methods_and_checks": ["A threshold is the least energy that an electron has to bring for the parts at rest, with no barrier or resonance calculated, and a negative one means that the step gives out energy. Single points in PySCF, in a triple-zeta basis with diffuse functions (quadruple zeta for CCSD(T)), on ωB97X-D3(BJ) structures, with a shared spin–orbit shift and, unless the value is vertical, zero-point energy. A member may never have been made. Each ion has the lowest form that any start reached. Other isomers weren't searched for, and may lie lower. The check that follows covers only the members that are marked as within it. On 16 measured thresholds of dissociative ionisation (of halomethanes, three hydrides and three carbonyls), ωB97M-V is off by a mean of 0.25 eV (2.1%), which passes the limit of 3% that was set beforehand, as do its trends."], "members": [{"member": "e⁻ + CrBr → Cr⁺ + Br + 2 e⁻", "note": "The spin–orbit shift, which is only rough for a transition metal's ions, is 0.15 eV for this value.", "ωB97M-V": 10.04, "PBE0-D3(BJ)": 10.28, "r²SCAN-D4": 10.64, "B2GP-PLYP-D3(BJ)": 10.09, "CCSD(T)": 10.09}, {"member": "e⁻ + CrBr2 → CrBr⁺ + Br + 2 e⁻", "note": "In r²SCAN-D4, CrBr⁺ slid away from the electronic state that it started in.", "ωB97M-V": 11.25, "PBE0-D3(BJ)": 11.42, "r²SCAN-D4": 11.51, "B2GP-PLYP-D3(BJ)": 11.34, "CCSD(T)": 11.46}, {"member": "e⁻ + CrBr3 → CrBr2⁺ + Br + 2 e⁻", "note": "In the reference determinant of B2GP-PLYP-D3(BJ), CrBr2⁺ is a mixture of spins (⟨S²⟩ is 4.09, against 3.75 for a pure quartet), which makes B2GP-PLYP-D3(BJ) less sure.", "ωB97M-V": 11.63, "PBE0-D3(BJ)": 11.66, "r²SCAN-D4": 11.69, "B2GP-PLYP-D3(BJ)": 11.58, "CCSD(T)": 11.64}, {"member": "e⁻ + CrBr4 → CrBr3⁺ + Br + 2 e⁻", "note": "The methods disagree on the spin of CrBr3⁺: the singlet is lower in B2GP-PLYP-D3(BJ), by up to 0.56 eV. The relaxed CrBr3⁺ is taken as the triplet in every method. The double hybrid lies 0.74 eV outside the other functionals' range for this value. Either side may be wrong, as where one determinant describes a species badly. Its own record has more doubts.", "ωB97M-V": 11.62, "PBE0-D3(BJ)": 11.6, "r²SCAN-D4": 11.69, "B2GP-PLYP-D3(BJ)": 12.43, "CCSD(T)": 11.64}], "agreement": {"margin": 0.05, "all methods": {"on_each_member's_sign": {"agree": 4, "disagree": 0}, "on_each_pair's_order": {"agree": 5, "disagree": 1}}, "PBE0-D3(BJ) against ωB97M-V": {"on_each_member's_sign": {"agree": 4, "disagree": 0}, "on_each_pair's_order": {"agree": 5, "disagree": 0, "too_close_to_tell": 1}, "mean_difference": 0.105, "mean_absolute_difference_as_percent_of_the_mean_size": 1.0, "mean_absolute_difference_in_changes_between_members_as_percent_of_their_mean_size": 17.9}, "r²SCAN-D4 against ωB97M-V": {"on_each_member's_sign": {"agree": 4, "disagree": 0}, "on_each_pair's_order": {"agree": 5, "disagree": 0, "too_close_to_tell": 1}, "mean_difference": 0.248, "mean_absolute_difference_as_percent_of_the_mean_size": 2.2, "mean_absolute_difference_in_changes_between_members_as_percent_of_their_mean_size": 35.2}, "B2GP-PLYP-D3(BJ) against ωB97M-V": {"on_each_member's_sign": {"agree": 4, "disagree": 0}, "on_each_pair's_order": {"agree": 5, "disagree": 0, "too_close_to_tell": 1}, "mean_difference": 0.225, "mean_absolute_difference_as_percent_of_the_mean_size": 2.2, "mean_absolute_difference_in_changes_between_members_as_percent_of_their_mean_size": 51.0}, "CCSD(T) against ωB97M-V": {"on_each_member's_sign": {"agree": 4, "disagree": 0}, "on_each_pair's_order": {"agree": 5, "disagree": 0, "too_close_to_tell": 1}, "mean_difference": 0.0725, "mean_absolute_difference_as_percent_of_the_mean_size": 0.7, "mean_absolute_difference_in_changes_between_members_as_percent_of_their_mean_size": 12.3}}}, {"quantity": "the threshold at 0 K of dissociative attachment, with the electron on what remains, in eV", "methods_and_checks": ["A threshold is the least energy that an electron has to bring for the parts at rest, with no barrier or resonance calculated, and a negative one means that the step gives out energy. Single points in PySCF, in a triple-zeta basis with diffuse functions (quadruple zeta for CCSD(T)), on ωB97X-D3(BJ) structures, with a shared spin–orbit shift and, unless the value is vertical, zero-point energy. A member may never have been made. Each ion has the lowest form that any start reached. Other isomers weren't searched for, and may lie lower. Thresholds of attachment aren't checked against measurements."], "members": [{"member": "e⁻ + CrBr → Cr⁻ + Br", "note": "The spin–orbit shift, which is only rough for a transition metal's ions, is 0.15 eV for this value.", "ωB97M-V": 2.71, "PBE0-D3(BJ)": 2.89, "r²SCAN-D4": 2.95, "B2GP-PLYP-D3(BJ)": 2.86, "CCSD(T)": 2.68}, {"member": "e⁻ + CrBr2 → CrBr⁻ + Br", "note": "The quintet of CrBr⁻ lies too close to its septet to be sure of its spin.", "ωB97M-V": 1.94, "PBE0-D3(BJ)": 1.9, "r²SCAN-D4": 1.94, "B2GP-PLYP-D3(BJ)": 1.96, "CCSD(T)": 2.04}, {"member": "e⁻ + CrBr3 → CrBr2⁻ + Br", "note": "CCSD(T) is unsure, since its triples move it by 0.66 eV for this value.", "ωB97M-V": -0.69, "PBE0-D3(BJ)": -0.45, "r²SCAN-D4": -0.04, "B2GP-PLYP-D3(BJ)": -0.49, "CCSD(T)": -0.44}, {"member": "e⁻ + CrBr4 → CrBr3⁻ + Br", "note": "ωB97M-V is 0.62 eV from CCSD(T) for this value, so the main value is unsure. CCSD(T) is unsure, since its triples move it by 1.42 eV for this value. Its own record has more doubts.", "ωB97M-V": -2.45, "PBE0-D3(BJ)": -1.9, "r²SCAN-D4": -1.02, "B2GP-PLYP-D3(BJ)": -1.48, "CCSD(T)": -1.83}], "agreement": {"margin": 0.05, "all methods": {"on_each_member's_sign": {"agree": 3, "disagree": 0, "too_close_to_tell": 1}, "on_each_pair's_order": {"agree": 6, "disagree": 0}}, "PBE0-D3(BJ) against ωB97M-V": {"on_each_member's_sign": {"agree": 4, "disagree": 0}, "on_each_pair's_order": {"agree": 6, "disagree": 0}, "mean_difference": 0.233, "mean_absolute_difference_as_percent_of_the_mean_size": 13.0, "mean_absolute_difference_in_changes_between_members_as_percent_of_their_mean_size": 10.1}, "r²SCAN-D4 against ωB97M-V": {"on_each_member's_sign": {"agree": 3, "disagree": 0, "too_close_to_tell": 1}, "on_each_pair's_order": {"agree": 6, "disagree": 0}, "mean_difference": 0.58, "mean_absolute_difference_as_percent_of_the_mean_size": 29.8, "mean_absolute_difference_in_changes_between_members_as_percent_of_their_mean_size": 26.0}, "B2GP-PLYP-D3(BJ) against ωB97M-V": {"on_each_member's_sign": {"agree": 4, "disagree": 0}, "on_each_pair's_order": {"agree": 6, "disagree": 0}, "mean_difference": 0.335, "mean_absolute_difference_as_percent_of_the_mean_size": 17.2, "mean_absolute_difference_in_changes_between_members_as_percent_of_their_mean_size": 16.0}, "CCSD(T) against ωB97M-V": {"on_each_member's_sign": {"agree": 4, "disagree": 0}, "on_each_pair's_order": {"agree": 6, "disagree": 0}, "mean_difference": 0.235, "mean_absolute_difference_as_percent_of_the_mean_size": 12.8, "mean_absolute_difference_in_changes_between_members_as_percent_of_their_mean_size": 11.6}}}]}